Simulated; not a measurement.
{"formula": "Rb2KZnF6", "space_group": "I4/m", "property": "magnetic ground state among collinear orders", "method": {"name": "r²SCAN", "program": "dft", "known_error": "On oxides and halides that come out as metals without a U in our tests, it told rightly whether a magnet has a net moment or is an antiferromagnet in 25 of 44, and gave moments to 32 of 38 that have no magnetic order. Its competing phases and elements may have used any of our builds. Put on one zero, their energies agreed within 0.13 meV per atom in nine of ten, but about one magnetic run in fifty ended in another state."}, "notes": ["The moments are spins alone, and a site's is that within a sphere whose radius is about 0.4 of its atom's shortest bond.", "A label such as F2 counts that element's sites, in the structure's order.", "Without a U, r²SCAN can turn an insulating oxide or halide with moments into a metal.", "r²SCAN can give a metal moments that are too large, or that the real one lacks, and can choose the wrong order."], "caution": "Some of these results are doubtful; see the notes after them.", "structure": {"cell": {"a": 6.184, "c": 8.943}, "sites": [["Rb", "4d", 0, 0.5, 0.25], ["K", "2a", 0, 0, 0], ["Zn", "2b", 0, 0, 0.5], ["F", "4e", 0, 0, 0.2793], ["F", "8h", 0.2502, 0.3163, 0]], "relaxed_in": "r²SCAN", "starting_structure": "a calculated one from the Alexandria database"}, "values": {"magnetic_order": "ferromagnetic", "kind_of_order_is_decided_in_this_method": false, "net_moment_μB_per_formula_unit": 1.0, "magnetisation_T": 0.068, "site_moments_μB": {"Zn": 0.28, "F2": 0.13, "F1": 0.09}, "spin_polarisation_at_fermi_level_percent": -100, "whole_band_gap_of_the_insulating_spin_eV": 6.98, "list_of_orders": [{"order": "parallel spins", "energy_meV_per_magnetic_atom": 0}, {"order": "spins opposed in none of the Zn–Zn pairs at 6.18 Å and all at 6.25 Å", "energy_meV_per_magnetic_atom": 0.9}, {"order": "spins opposed in all of the Zn–Zn pairs at 6.18 Å and half at 6.25 Å", "energy_meV_per_magnetic_atom": 1.2}, {"order": "spins opposed in half of the Zn–Zn pairs at 6.18 Å and half at 6.25 Å", "energy_meV_per_magnetic_atom": 32}]}, "ground_state": {"method": "r²SCAN", "program": "dft", "energy_above_hull_meV_per_atom": 0}, "notes_on_the_results": {"notes": ["By their coarse meshes of k-points, the list's energies can be several meV off.", "The polarisation is averaged over about 0.1 eV, and is negative since it favours the minority spin.", "The crystal's relaxation began in space group P-1 with 10 atoms in the primitive cell, and ended within 0.03 Å of the higher symmetry of space group I4/m.", "The magnetic order is undecided, since the lowest states are too close to rank with confidence. One of them has opposed spins and no net moment, and the values are for another.", "This is the lowest state found from five collinear starts. The list's distances and energies, per Zn, are from rougher runs with fewer k-points, on the structure relaxed from parallel spins. With the two compared states relaxed and with the full k-points, the best other state lies 1.4 meV per Zn higher. The list leaves out the state without moments, which lies at +160.", "It is a half-metal, with its gap in the majority spin."]}}